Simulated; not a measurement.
{"formula": "SbSe2", "space_group": "P-3m1", "property": "orbital make-up of the electronic states", "method": {"name": "r²SCAN+rVV10, with Löwdin's projections of the states", "program": "our DFT code", "known_error": "In our tests on 61 crystals, our DFT code and VASP agreed within 0.05 eV on a centre and 1 point on a share nine times in ten, but another choice of orbitals often changes a share by 10 to 60% of itself, and typically moves a centre by 0.1 eV, or by 0.3 for an early metal's d and 0.7 for a metal's p."}, "notes": ["Our DFT code projects the states on free atoms' orbitals, made orthogonal by Löwdin's method, and our own script averages over energy, so counts and shares are approximate.", "A shell's centre is the mean energy of the middle 80% of its filled states, over all its element's atoms, and its marks are the means around their 10% and 90% points. Its count includes its share of the bonds, so a formally empty shell has one too.", "Energies are from the Fermi level, and states are counted down to −17 eV. A shell may have gaps between its marks, so its centre is a mean and needn't be a level. Weight in a distant band can pull a mark far out, and the centre too.", "Densities of states are of both spins, and are converged to about 5%, except beside narrow peaks and in dips. Those at the Fermi level are averaged over about 0.1 eV, so beside a steep edge they take in its tail.", "The rest of the states lies in shells that aren't named, such as most elements' outer s, or in no orbital, as between the atoms.", "These states are calculated without spin–orbit coupling, which would split Sb 5p and Se 4p."], "values": {"filled_shells": {"Sb 5s": {"electrons_per_atom": 1.8, "centre_eV": -9.19, "lower_mark_eV": -14.2, "upper_mark_eV": -2.2}, "Sb 5p": {"electrons_per_atom": 2.5, "centre_eV": null, "lower_mark_eV": null, "upper_mark_eV": -2.5}, "Se 4p": {"electrons_per_atom": 4.4, "centre_eV": -2.77, "lower_mark_eV": -6.1, "upper_mark_eV": -0.9}}, "states_at_the_fermi_level_per_eV_per_atom": 0.52, "mean_states_per_eV_per_atom_in_ranges_from_the_fermi_level": {"−1.5 to 0 eV": 0.56, "−0.3 to 0 eV": 0.62, "0 to 0.3 eV": 0.5, "0 to 1.5 eV": 0.22}, "shares_at_the_fermi_level_percent": {"Se 4p": 74, "Sb 5s": 20, "Sb 5p": 3, "the rest": 3}, "states_at_the_fermi_level_per_eV_per_atom_of_its_element": {"Sb 5s": 0.32, "Sb 5p": 0.051, "Se 4p": 0.58}}, "structure": {"cell": {"a": 3.845, "c": 6.219}, "sites": [["Sb", "1a", 0, 0, 0], ["Se", "2d", "1/3", "2/3", 0.2679]], "relaxed_in": "r²SCAN+rVV10", "starting_structure": "a calculated one from the Alexandria database"}, "ground_state": {"method": "r²SCAN+rVV10", "program": "our DFT code", "energy_above_hull_meV_per_atom": 57, "magnetic_order": "none"}, "notes_on_the_results": {"notes": ["Part of Sb 5p lies far down, among the s bands, which pull its lower mark down to −13.2 eV, and can pull its centre too, which comes out at −5.06 eV, so neither is given as a value.", "Within 1.5 eV of the Fermi level the density of states, per eV and atom and averaged over about 0.1 eV, is highest (1.24) at −1.45 eV. It stays above half of that from −2.63 to −1.07 eV, which reaches beyond those 1.5 eV. Within 1.5 eV of the Fermi level it is lowest (0.000) at +1.35 eV.", "The remaining notes are on the crystal's structure and ground state.", "The crystal lies 57 meV per atom above another structure of this formula, one built by analogy with a form of BiSe₂, in space group C2/m."]}, "run_times": {"this_property": ["Our DFT code, r²SCAN+rVV10 single point with density of states (3 atoms, 726 k-points, 4,400-point k-mesh for the density of states): 20 s on 4 vCPUs (AMD EPYC)."]}}